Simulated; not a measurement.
{"formula": "HfTiCl6", "space_group": "P-31c", "property": "orbital make-up of the electronic states", "method": {"name": "r²SCAN+U+rVV10 (U = 1.4 eV on Ti), with Löwdin's projections of the states", "program": "our DFT code", "known_error": "In our tests on eleven compounds of Cr to Ni, VASP's U, which acts on other orbitals than our DFT code's, gave the d states 1 to 9 points more of the valence edge, in one made the lowest empty state another band's, and moved the d states' centre up by up to 0.4 eV and the anion's p down by up to 0.6 in the five where those were compared, while another choice of orbitals often changes a share by 10 to 60% of itself."}, "notes": ["Our DFT code projects the states on free atoms' orbitals, made orthogonal by Löwdin's method, and our own script averages over energy, so counts and shares are approximate.", "A shell's centre is the mean energy of the middle 80% of its filled states, over all its element's atoms, and its marks are the means around their 10% and 90% points. Its count includes its share of the bonds, so a formally empty shell has one too.", "Energies are from the valence-band top, and states are counted down to −17 eV. A shell may have gaps between its marks, so its centre is a mean and needn't be a level. Weight in a distant band can pull a mark far out, and the centre too.", "The U lowers the filled states of the shell that it acts on and raises the empty ones, so these figures depend on its size.", "The shares of the highest filled and the lowest empty state are means over any states that are degenerate with them. Those within 0.3 eV can differ, since a flatter band nearby can outweigh that state.", "The rest of the states lies in shells that aren't named, such as most elements' outer s, or in no orbital, as between the atoms. Most metals' empty p shells aren't projected on, so their neighbours' counts and shares take in part of that weight.", "These states are calculated without spin–orbit coupling, which would split Hf 5d.", "The remaining notes are on the crystal's structure and ground state.", "In our tests on five chlorides and bromides, the gap in r²SCAN with a U was up to 1.5 eV too narrow.", "r²SCAN+U+rVV10 can choose the wrong magnetic order, or give one to a crystal that really has none."], "caution": "The crystal's structure or ground state is in some doubt; see the notes after the results.", "values": {"filled_shells": {"Hf 5d": {"electrons_per_atom": 2.4, "centre_eV": null, "lower_mark_eV": null, "upper_mark_eV": -4.1}, "Ti 3d": {"electrons_per_atom": 2.6, "centre_eV": -1.39, "lower_mark_eV": -6.2, "upper_mark_eV": 0.0}, "Cl 3p": {"electrons_per_atom": 5.4, "centre_eV": -4.29, "lower_mark_eV": -5.7, "upper_mark_eV": -3.1}}, "shares_within_0.3_eV_of_the_valence_band_top_percent": {"Ti 3d": 84, "Cl 3p": 12, "Hf 5d": 2, "the rest": 2}, "shares_within_0.3_eV_of_the_conduction_band_bottom_percent": {"Hf 5d": 61, "Ti 3d": 19, "Cl 3p": 13, "the rest": 7}, "shares_of_the_highest_filled_state_percent": {"Ti 3d": 85, "Cl 3p": 13, "Hf 5d": 1, "the rest": 1}, "shares_of_the_lowest_empty_state_percent": {"Hf 5d": 57, "Ti 3d": 24, "Cl 3p": 12, "the rest": 7}}, "structure": {"cell": {"a": 6.293, "c": 11.664}, "sites": [["Hf", "2c", "1/3", "2/3", 0.25], ["Ti", "2a", 0, 0, 0.25], ["Cl", "12i", 0.0151, 0.3444, 0.1292]], "relaxed_in": "r²SCAN+U+rVV10 (U = 1.4 eV on Ti)", "starting_structure": "a calculated one from the Open Quantum Materials Database"}, "ground_state": {"method": "r²SCAN+U+rVV10", "program": "our DFT code", "energy_above_hull_meV_per_atom": 0, "magnetic_order": "antiferromagnetic"}, "notes_on_the_results": {"notes": ["Part of Hf 5d lies far down, among the s bands, which pull its lower mark down to −16.5 eV, and can pull its centre too, which comes out at −6.33 eV, so neither is given as a value.", "The remaining notes are on the crystal's structure and ground state.", "The electrons with a U may settle in several states, and this is the lowest that a search found in this cell."]}, "run_times": {"this_property": ["Our DFT code, r²SCAN+U+rVV10 single point with density of states (32 atoms, 36 k-points, 225-point k-mesh for the density of states, spin-polarised): 8.9 min on 16 vCPUs (Intel Xeon)."]}}